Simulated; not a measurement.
{"title": "Cl₂ breaking its Cl–Cl bond, on bare TiC(100)", "sort": "an etchant's dissociation", "process": "chemical etching, by neutral molecules or atoms in a vacuum, with no ions, light or solvent", "equation": "the surface + Cl₂(g) → 2 Cl (each on 1 Ti)", "notation": "A star marks an atom that is bound to the rest of the solid, a dot a dangling bond, and (g) one molecule or atom in the gas.", "surface": "bare TiC(100).", "molecules": ["Cl₂, chlorine"], "series": [{"series": "A molecule breaks one of its bonds on a bare surface (the surface: bare TiC(100))", "what_changes": "the etchant", "here": "Cl₂"}, {"series": "A molecule breaks one of its bonds on a bare surface (the etchant: Cl₂)", "what_changes": "the surface and its site", "here": "bare TiC(100)"}], "method": {"slab": "The slab was cut from the bulk crystal, with 4 atomic layers. The lowest 2 are held at the bulk's places. For this record DFT relaxed all but the 52 held atoms of the slab's 104 (Ti₅₂C₅₂), in a periodic cell of 11.02 by 11.02 Å at 90° (1.21 nm²) that is 22.5 Å high.", "dft": "Plane-wave PAW DFT, with a cutoff of 510 eV (around which the plane waves fade out), a 3×3 mesh of k-points centred on Γ, Gaussian smearing of 0.2 eV and a dipole correction. Each gas is one molecule in a box, at the same cutoff. Structures were converged on r²SCAN+rVV10's own forces, to 0.03 eV/Å unless a doubt says otherwise, by our optimiser, in which a learned potential only chooses the next point. Each energy is then a single point with a search for lower electronic states, magnetic ones included. The values in rev-vdW-DF2 and RPBE are such single points on r²SCAN+rVV10's structures, and not those methods' own minima or saddles. RPBE has no dispersion term, so can put a state that dispersion binds, as it does a large adsorbed molecule, far too high.", "search": "Paths were searched with the potential PET-MAD (PET-MAD-S 1.6, learned from r²SCAN without spin), with D3(BJ) added. From 3 choices of reacting atoms it relaxed 240 poses with the bonds half made, tried to climb from 37 of them to saddles, and drove the bonds from 30 other starts, and found 28 paths, repeats included. The choices were of these sorts: with only Cl drawn to Ti; with Cl drawn to Ti and Cl to C; with Cl drawn to Ti and Cl to Ti. One of the lowest paths was then tried in DFT. A path, or another reaction altogether, may exist. Beside those counts, a second search from 29 new starts, with another learned potential, offered DFT no further path. The lowest product was sought from poses of the whole gas, and then by 404 relaxations in another learned potential, with the fragments set down at random sites or as in like cases' products. DFT relaxed 2 of the forms that those searches gave. The times that are listed leave out those searches' runs on the potentials.", "zero_point_terms": "They are harmonic, from the vibrations of 8 atoms at and around the reacting bonds, with all the others held.", "warnings": "The optimiser's points go through the program's interface for dynamics, which can warn of a trajectory's energy whenever the search jumps to an unrelated structure. A real change of electronic state at a given structure shows against its single point, and is then listed as a doubt."}, "known_errors": ["This sort of step hasn't been checked against measurements. Where 17 saddles from the same search were set against experiments, mostly for small molecules on silicon and metals, r²SCAN+rVV10's energy from the gas was off by 0.38 eV on average (70% of their mean size), and too low in 16. In a related check of 14 measured bonds of H, O, Cl and I atoms to metals, r²SCAN+rVV10 overbound by a mean 12% (28% in the four with a halogen), where RPBE erred by 5%.", "In a random 44 steps with a whole barrier, a harder search from another seed moved that by a mean 0.04 eV (3%), and lowered no highest saddle by over 0.05 eV, but in two it found only a barrier 0.3 or 0.5 eV (5 or 48%) higher. Of eight with a partial or stray path, it lowered one by 1.05 eV (75% of those barriers' mean). Of 11 with no barrier, it gave a saddle in one. ", "Energies are electronic ones, extrapolated to no smearing, with no zero-point, thermal or entropy terms and no spin–orbit coupling. They hold for this slab and coverage, and the slab's size wasn't varied for this case."], "reacting_bonds": {"mechanism_searched": "One Cl–Cl bond parts. The halves were drawn towards open atoms of the surface, but are free to end anywhere, or to part further.", "where_the_product's_search_began": "with only Cl drawn to Ti", "bonds_to_break": ["Cl105–Cl106"], "pairs_that_the_search_drew_together": ["Ti79–Cl105"]}, "outcome": "No path for this step was found, so the barrier is unknown. The search ended thus: “It reacted in another way first.” The product is the lowest that a separate search with the potential found, relaxed by DFT.", "values": [{"quantity": "barrier", "definition": "No path was found.", "eV": null}, {"quantity": "reaction energy", "definition": "The energy of the surface after the step less that of the reactants apart. It's negative where the step releases energy.", "eV": {"r²SCAN+rVV10": -2.67, "rev-vdW-DF2": -2.4, "RPBE": -1.8}, "agreement": "The slab's 2 methods with dispersion agree on the sign, and span 0.27 eV, or 10% of r²SCAN+rVV10's value. RPBE, without dispersion, has the same sign as r²SCAN+rVV10.", "zero_point_term_to_add_eV": {"r²SCAN+rVV10": 0.02}}], "states": {"about": "All of these are r²SCAN+rVV10's, unless a key names another method. An atom's number is its place in the cell, and a bonded neighbour is any atom within about 1.3 times the sum of the covalent radii, which at a saddle can be a mere contact. Energies count from the surface before the step, with any arriving gas far away. Where a molecule has no bound empty level, its LUMO is a state of its box. A d band's centre is taken from 10 eV below the Fermi level to 5 eV above. The dipole is the whole cell's, and is positive where its positive end is on top.", "in_order": [{"state": "the surface before the step", "is": "a minimum", "bonded_neighbours_Å": {"Ti79": "C66 2.08, C92 2.16, C102 2.16, C104 2.16, C101 2.16"}, "bader_charges_e": {"Ti79": 1.78}, "work_function_eV": 4.5, "d_band_centres_from_the_fermi_level_eV": {"Ti79": 1.31}, "dipole_e_Å": -0.26}, {"state": "the arriving gas", "is": "a molecule of Cl₂", "lengths_Å": {"Cl105–Cl106": 1.99}, "bonded_neighbours_Å": {"Cl105": "Cl106 1.99", "Cl106": "Cl105 1.99"}, "bader_charges_e": {"Cl105": 0.0, "Cl106": 0.0}, "homo_lumo_gap_eV": {"r²SCAN+rVV10": 3.47}}, {"state": "the surface after the step", "is": "a minimum", "energy_eV": -2.67, "lengths_Å": {"Cl105–Cl106": 4.43, "Ti79–Cl105": 4.01}, "bonded_neighbours_Å": {"Ti79": "C66 2.09, C92 2.15, C104 2.15, C101 2.16, C102 2.17", "Cl105": "Ti89 2.30", "Cl106": "Ti80 2.30"}, "bader_charges_e": {"Ti79": 1.79, "Cl105": -0.62, "Cl106": -0.62, "sum over the atoms from the gas": -1.25}, "work_function_eV": 5.85, "dipole_e_Å": -1.12, "other_bonds_since_the_reactants": "Ti80–Cl106 and Ti89–Cl105 formed"}]}, "structures": {"about": "Positions in Å of the reacting groups and the atoms that hold them, with the vacuum along +z. The minima and saddles are r²SCAN+rVV10's. The slab is periodic in its plane, so two bonded atoms may be printed a cell apart.", "the surface before the step": "C66 9.32 8.47 10.32; Ti79 9.32 8.47 12.40; Ti80 11.02 11.02 12.40; Ti89 6.78 10.17 12.40; C92 11.44 8.90 12.50; C101 7.20 8.05 12.50; C102 8.90 10.59 12.50; C104 9.74 6.35 12.50", "the surface after the step": "C66 9.32 8.48 10.33; Ti79 9.32 8.46 12.41; Ti80 11.01 11.01 12.65; Ti89 6.79 10.17 12.65; C92 11.44 8.86 12.48; C101 7.21 8.02 12.48; C102 8.90 10.59 12.47; C104 9.74 6.35 12.49; Cl105 6.72 10.17 14.95; Cl106 11.07 11.03 14.95"}, "run_times": ["search for the step's paths with the learned potential PET-MAD and D3(BJ), 2 runs (106 atoms): 351 to 928 s each on 16 vCPUs (Intel Xeon).", "starts for a second search with the learned potential PET-MAD and D3(BJ), 2 runs (106 atoms): 329 to 366 s each on 8 vCPUs (AMD EPYC).", "searches for saddles and their ends with a learned potential, and not DFT, 2 runs (106 atoms): 13 to 15 s each on one shared H100.", "r²SCAN+rVV10 relaxation, with the learned potential PET-MAD choosing the steps, 3 runs (104 to 106 atoms): 102 to 231 s each on 16 vCPUs (AMD EPYC, AMD EPYC 9755).", "r²SCAN+rVV10 single point, with a search for lower electronic states, 3 runs (104 to 106 atoms): 476 to 1,059 s each on 16 vCPUs (AMD EPYC 9755, Intel Xeon).", "r²SCAN+rVV10 relaxation of a molecule in the DFT code, with the learned potential PET-MAD choosing the steps (2 atoms): 10 s on 8 vCPUs (AMD EPYC).", "r²SCAN+rVV10 single point of a molecule in the DFT code, with a search for lower electronic states (2 atoms): 13 s on 8 vCPUs (AMD EPYC).", "r²SCAN+rVV10 search for saddles and their ends in the DFT code, with the learned potential PET-MAD choosing the steps, 2 runs (106 atoms): 1,625 to 1,786 s each on 16 vCPUs (AMD EPYC, Intel Xeon).", "search for the lowest product with the learned potential PET-MAD and D3(BJ) (106 atoms): 179 s on 16 vCPUs (Intel Xeon).", "rev-vdW-DF2 single point of a molecule in the DFT code, with a search for lower electronic states (2 atoms): 9 s on 8 vCPUs (AMD EPYC).", "RPBE single point of a molecule in the DFT code, with a search for lower electronic states (2 atoms): 5 s on 8 vCPUs (AMD EPYC).", "rev-vdW-DF2 single point, with a search for lower electronic states, 2 runs (104 to 106 atoms): 451 to 1,616 s each on 16 vCPUs (Intel Xeon).", "RPBE single point, with a search for lower electronic states, 2 runs (104 to 106 atoms): 240 to 283 s each on 16 vCPUs (AMD EPYC).", "r²SCAN+rVV10 force constants by finite differences in the DFT code, 2 runs (104 to 106 atoms): 955 to 1,868 s each on 16 vCPUs (Intel Xeon).", "r²SCAN+rVV10 force constants by finite differences in the DFT code (2 atoms): 23 s on 8 vCPUs (AMD EPYC)."]}